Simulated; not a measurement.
{"formula": "Pb", "space_group": "Fm-3m", "property": "sound speeds, the Debye temperature, and rough estimates of the thermal conductivity", "method": {"name": "Christoffel's equation for sound, starting from the crystal as relaxed in r²SCAN", "program": "VASP 6.6.1", "run_in": "r²SCAN", "by_quantity": ["Debye temperature, longitudinal speed of sound, transverse speed of sound: r²SCAN, from the elastic constants"], "in_general": "The elastic constants, from strained cells in the ground state's own method, give the speeds and the Debye temperature. Cahill's model gives the conductivity of a glass, and Slack's formula a rough one for the crystal, with no scattering calculated and the anharmonicity guessed from Poisson's ratio. In our test on 51 measured crystals, with r²SCAN's elastic constants, Slack's was typically off by a factor of 2.6, either way. The ground state's own program gives the stresses. Our own scripts fit the elastic constants to them, and apply the published formulas."}, "structure": {"cell": {"a": 4.995}, "sites": [["Pb", "4a", 0, 0, 0]], "relaxed_in": "r²SCAN", "starting_structure": "a measured one from the Crystallography Open Database"}, "values": {"longitudinal_sound_speed_of_a_polycrystal_in_km/s": 2.32, "shear_sound_speed_of_a_polycrystal_in_km/s": 0.99, "Debye_mean_of_the_sound_speeds_in_km/s": 1.1, "highest_sound_speed_in_any_direction_in_km/s": 2.48, "lowest_sound_speed_in_any_direction_in_km/s": 0.7, "acoustic_impedance_of_a_polycrystal_in_MRayl": 25.6, "Debye_temperature_from_the_elastic_constants_in_K": 104, "least_lattice_thermal_conductivity_at_300_K_by_Cahill's_model_in_W/(m_K)": 0.24, "lattice_thermal_conductivity_at_300_K_by_Slack's_formula_in_W/(m_K)": null}, "notes_on_the_results": {"notes": ["Sound, from the elastic constants by VASP's r²SCAN: in a polycrystal 2.32 km/s lengthwise and 0.99 in shear, from a bulk modulus of 44.8 GPa, a shear modulus of 10.9 GPa and a density of 11.04 g/cm³. Its acoustic impedance is 25.6 MRayl.", "The three waves' speeds in km/s are 2.17, 1.25 and 1.25 along a. Over all directions they range from 0.70 to 2.48.", "Debye temperature: 104 K, from a mean speed of 1.10 km/s, which is over the single crystal's directions and weights the slowest waves most.", "Cahill's model gives 0.24 W/(m K) at 300 K for the conductivity that its lattice would have as a glass, which is roughly the least that it could have.", "In r²SCAN it is a metal, whose electrons carry and scatter heat, so Slack's estimate is left out."]}, "run_times": {"this_calculation": ["The learned potential PET-OMat, finite-difference Hessian to precondition DFT's relaxation, 2 runs (1 atom): 1 s each on 4 vCPUs (AMD EPYC).", "VASP, r²SCAN relaxation in a fixed cell for the elastic constants, 2 runs (1 atom, 23×23×23 k-mesh, 1 step): 83 s to 2.8 min each on 16 vCPUs (AMD EPYC).", "Together these used 68 vCPU-minutes."]}}